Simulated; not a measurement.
{"step": "Hf(CH3O)(CH3)* → Hf(CH3O)* + CH3*", "face": "HfSi(210)", "about": "Part of a network of reactions for the thermal atomic layer deposition of HfSi on itself. The slab was cut from the crystal at rev-vdW-DF2's lattice (a = 6.878, b = 3.778, c = 5.234 Å), and is 6.0 Å thick, with its lowest 42% of atoms held and Si outermost. In rev-vdW-DF2 it had the lowest surface energy of 39 endings of 9 low-index faces that aren't polar, each in its smallest cell, at chemical potentials midway between those of the film's equilibria with its two neighbouring solids. In rev-vdW-DF2's tests of this slab with Cl, CO and an adatom, a finer k-mesh than the energies' moved an energy of adsorption by up to 0.004 eV (0.2%), a wider cell (where the site was the same) by 0.009 eV (0.5%), and more held layers by 0.07 eV (4.1%), where the percentages are of those energies' mean size.", "method": "Plane-wave PAW DFT in our DFT code. rev-vdW-DF2 made the structures and vibrations, from starts that learned potentials proposed, and r²SCAN+rVV10, optB88-vdW and RPBE are single points on those structures. optB88-vdW is close kin to rev-vdW-DF2, so their agreement shows little, and RPBE has no dispersion, so it binds large fragments too weakly. A star marks what is adsorbed. Each fragment is alone in its cell on a clean face, where a film that grows is crowded and rough. Energies are electronic, with no zero-point energy unless they say so. The slab is Hf24Si24, with its lowest 20 atoms held, in a cell of 1.07 nm² by 25 Å, with a dipole correction. Its k-mesh is 2×2 shifted for structures and 3×3 for energies, which are extrapolated from a Gaussian smearing of 0.2 eV. Each energy had a search for lower electronic states. rev-vdW-DF2's also tested for a magnet, and the other methods have spin only where it found one. Wavenumbers are with the slab held still, so by the reduced mass the stretch of a bond to one of its atoms is too low, by up to about half where that atom is much the lighter. Reactants and products are each at their lowest found, and apart, from runs that aren't among those timed here. Atoms count as bonded within 1.22 times the sum of their covalent radii plus 0.1 Å, and hollows of different stacking aren't told apart.", "search": "The learned potential PET-MAD began 18 scans and 40 guesses with the bonds half made, and refined the lowest, which it also tried at 24 other places. Another learned potential climbed from 32 copies of the lowest tops. DFT tried 4 of the lowest paths, and a lower one may exist. Moves between sites and conformers are taken to be faster than the step. One calculator jumped between all these structures, which is the likely cause of any warning on its trajectory's energy.", "known_errors": ["Against 15 barriers of small molecules on Ru, Rh, Ir and NiAl, derived from measurements (three are those of functionals that match molecular beams, one of them RPBE), the mean absolute error was 0.41 eV (46% of the mean size) in rev-vdW-DF2, 0.50 (55%) in r²SCAN+rVV10, 0.35 (39%) in optB88-vdW and 0.16 (18%) in RPBE. On average rev-vdW-DF2 put the 7 from the gas 0.56 eV (77%) too low, the 5 splittings on the surface 0.29 eV (31%) too low and the 3 recombinations 0.28 eV (22%) too high. In rev-vdW-DF2, 29 differences between them of over 0.2 eV (0.87 on average) were 58% off, and 86% had the right sign. So rev-vdW-DF2 missed our pass mark (0.2 eV and 25%, with differences under 50% off and 85% right in sign). RPBE met it. Trends between faces are barely tested. No measured case had a halogen, a precursor or a large ligand, or was on Mo or a silicide.", "In all 26 whole reactions that were checked against tabulated enthalpies (of metal halides, carbonyls and RuO₄), all four methods put the way from the gaseous precursor to the film too far uphill, by a mean 1.6 to 1.9 eV a molecule (47% to 57% of the mean size). Their spread doesn't show this error, and how it's shared among the steps is unknown.", "A random 162 steps were searched again on PET-MAD alone, about three times as hard and from another seed. In rev-vdW-DF2 its top was over 0.1 eV lower (about 14% of a typical barrier) in 24, and that much higher in 11. Only 10 of the lower ones were converged saddles that lead to the products, and those were at most 0.5 eV lower.", "As a test of the program alone, VASP made r²SCAN+rVV10 single points on the same structures for 1099 steps of smaller fragments without spin. Its barriers differed from our DFT code's by a mean 0.004 eV (0.6% of their mean size), and by at most 0.03."], "outcome": "The top is a saddle that was converged on DFT's forces, with a negative curvature along its mode. DFT relaxations from its two sides gave the structures before and after it. Those could stop at 0.05 eV/Å, so either may be a shelf and no true minimum.", "top_above_the_reactants_eV": {"rev-vdW-DF2": 1.48, "r²SCAN+rVV10": 1.69, "optB88-vdW": 1.46, "RPBE": 1.55, "range": "0.23 eV, 15% of their mean size (0.23 eV without RPBE)"}, "reaction_energy_eV": {"rev-vdW-DF2": 1.08, "r²SCAN+rVV10": 1.25, "optB88-vdW": 1.15, "RPBE": 1.25, "range": "0.17 eV, 14% of their mean size (0.17 eV without RPBE)", "signs": "agree"}, "rates": {"about": "By transition-state theory, at kT/h over the highest in free energy of the top and the two sides, with no tunnelling, diffusion or count of equivalent paths. Where two fragments meet, a constant is per site, and is to be multiplied by both coverages. The adsorbate's atoms vibrate harmonically on a rigid slab, with imaginary modes and those under 50 cm⁻¹ raised to that, which understates the entropy of what is loosely bound.", "°C": [200, 300, 400], "forward": {"rev-vdW-DF2_zero_point_change_to_the_top_eV": -0.01, "rev-vdW-DF2_prefactor_over_the_top_at_300_°C_per_s": "4.0e+12", "log10_rate_constant_per_s": {"rev-vdW-DF2": [-3.1, -0.3, 1.6], "r²SCAN+rVV10": [-5.4, -2.2, 0.0], "optB88-vdW": [-2.9, -0.2, 1.7], "RPBE": [-3.9, -1.0, 1.0], "range": [2.5, 2.0, 1.7], "range_without_RPBE": [2.5, 2.0, 1.7]}}, "backward": {"rev-vdW-DF2_zero_point_change_to_the_top_eV": -0.04, "rev-vdW-DF2_prefactor_over_the_top_at_300_°C_per_s": "8.9e+12", "log10_rate_constant_per_s": {"rev-vdW-DF2": [9.1, 9.8, 10.3], "r²SCAN+rVV10": [8.5, 9.3, 9.9], "optB88-vdW": [9.9, 10.5, 10.9], "RPBE": [10.1, 10.6, 11.0], "range": [1.6, 1.3, 1.1], "range_without_RPBE": [1.4, 1.2, 1.0]}}}, "in_rev-vdW-DF2": {"apart": {"Hf(CH3O)(CH3)*": "Hf to 3 Hf and 2 Si; C to 1 Hf; O to 1 Hf", "Hf(CH3O)*": "Hf to 4 Hf and 2 Si; O to 1 Hf", "CH3*": "C to 2 Hf and 1 Si; H to 1 Hf (×2)"}, "along_the_path": {"before": {"eV_against_the_top_on_the_structures_mesh": -1.48, "parting_Hf1–C2_Å": 2.27, "bonded": "Hf to 3 Hf and 2 Si; C to 1 Hf; O to 1 Hf"}, "top": {"eV_against_the_top_on_the_structures_mesh": 0.0, "parting_Hf1–C2_Å": 3.95, "bonded": "Hf to 4 Hf and 2 Si; C to 1 Hf; O to 1 Hf"}, "after": {"eV_against_the_top_on_the_structures_mesh": -0.13, "parting_Hf1–C2_Å": 4.37, "bonded": "Hf to 4 Hf and 2 Si; C to 2 Hf; H to 1 Hf; O to 1 Hf"}}, "at_the_top": {"bonds_to_the_slab_Å": {"Hf1–Si(s)": [2.51, 2.83], "Hf1–Hf(s)": [3.07, 3.15, 3.18, 3.78], "C2–Hf(s)": [2.37], "O10–Hf(s)": [2.23]}, "own_bonds_Å": {"Hf1–O10": 2.04, "C6–O10": 1.44}, "bader_charge_e": -0.28, "bader_charges_e": {"Hf1": 1.0, "C2": -0.47, "C6": 0.47, "O10": -1.22}, "work_function_eV": {"clean": 4.4, "with_it": 3.58}, "d_band_centre_of_the_bonded_atoms_when_clean_eV": 1.42, "largest_move_of_a_slab_atom_Å": 0.38, "wavenumbers_cm-1": "126i 56 72 87 116 139 143 147 187 248 267 344 411 494 507 994 1123 1128 1148 1359 1365 1415 1430 1445 2817 2892 2907 2950 2976 3001", "structure_Å": "Hf1 0.00 0.00 1.40; C2 2.52 -3.02 1.73; H3 1.78 -3.74 2.14; H4 3.49 -3.57 1.73; H5 2.67 -2.21 2.46; C6 -1.55 2.36 2.94; H7 -1.17 3.38 3.15; H8 -2.62 2.41 2.68; H9 -1.42 1.74 3.84; O10 -0.81 1.82 1.84; Si(s) -0.37 -0.15 -1.08; Hf(s) -3.03 -0.11 -0.87; Hf(s) 2.03 1.06 -0.81; Hf(s) 1.54 -2.20 -0.26; Hf(s) -0.89 2.38 -0.31; Si(s) -1.24 -2.21 0.13"}}, "run_times": ["a search for a fragment's poses with the learned potential PET-MAD (58 atoms): 534 s on 16 vCPUs (Intel Xeon).", "a search for a step's saddles with the learned potential PET-MAD (58 atoms): 573 s on 16 vCPUs (Intel Xeon).", "rev-vdW-DF2 search for a saddle and its ends in our DFT code, with the learned potential PET-MAD choosing the steps, 2 runs (58 atoms): 572 to 805 s each on 16 vCPUs (AMD EPYC, Intel Xeon).", "rev-vdW-DF2 relaxation of a slab in our DFT code (48 atoms): 69 s on 16 vCPUs (Intel Xeon).", "rev-vdW-DF2 single point on a slab in our DFT code, with a search for lower electronic states, 3 runs (48 to 58 atoms): 46 to 207 s each on 16 vCPUs (AMD EPYC).", "r²SCAN+rVV10 single point on a slab in our DFT code, with a search for lower electronic states, 2 runs (48 to 58 atoms): 94 to 464 s each on 16 vCPUs (AMD EPYC, Intel Xeon).", "optB88-vdW single point on a slab in our DFT code, with a search for lower electronic states, 2 runs (48 to 58 atoms): 50 to 55 s each on 16 vCPUs (AMD EPYC, Intel Xeon).", "RPBE single point on a slab in our DFT code, with a search for lower electronic states, 2 runs (48 to 58 atoms): 33 to 43 s each on 16 vCPUs (AMD EPYC, Intel Xeon).", "searches for saddles and their ends with a learned potential, and not DFT (58 atoms): 49 s on one shared H100.", "rev-vdW-DF2 force constants of an adsorbate by finite differences in our DFT code, 2 runs (58 atoms): 406 to 818 s each on 16 vCPUs (AMD EPYC, Intel Xeon)."]}